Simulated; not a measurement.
{"formula": "C12H30IN6NaO6", "space_group": "R-3", "property": "band gap", "method": {"name": "HSE06, without phonons or spin–orbit coupling, but for the values that name the coupling", "program": "dft", "known_error": "In our tests on crystals of molecules or rare-gas atoms, HSE06's gap was 2 to 4.6 eV narrower than our G₀W₀'s and 3.8 narrower than one measured band gap, though 0.3 above one edge of absorption."}, "notes": ["The change that spin–orbit coupling makes to the gap is from HSE06 made self-consistent with it."], "structure": {"cell": {"a": 10.838, "c": 14.215}, "sites": [["Na", "3a", 0, 0, 0], ["C", "18f", 0.0266, 0.1457, 0.2431], ["C", "18f", 0.0273, 0.148, 0.7875], ["O", "18f", 0.0321, 0.1735, 0.8859], ["N", "18f", 0.0474, 0.2831, 0.2108], ["H", "18f", 0.0324, 0.5608, 0.0958], ["H", "18f", 0.0252, 0.1448, 0.3203], ["H", "18f", 0.0353, 0.2673, 0.8923], ["H", "18f", 0.0458, 0.245, 0.7506], ["H", "18f", 0.0454, 0.4431, 0.8067], ["I", "3b", 0, 0, 0.5]], "relaxed_in": "r²SCAN+rVV10", "starting_structure": "a measured one from the Crystallography Open Database"}, "values": {"band_gap_eV": 4.96, "gap_type": "direct", "valence_top_at": "Γ", "conduction_bottom_at": "Γ", "least_direct_gap_eV": 4.96, "band_gap_with_spin_orbit_eV": 4.73, "least_direct_gap_with_spin_orbit_eV": 4.73}, "ground_state": {"method": "r²SCAN+rVV10", "program": "dft", "energy_above_hull_meV_per_atom": 134, "band_gap_eV": 4.12, "band_gap_with_spin_orbit_eV": 3.92, "magnetic_order": "none"}, "run_times": {"this_property": ["HSE06 single point with band energies (56 atoms, 3×3×3 k-mesh, bands at 3 k-points): 25 s on 16 vCPUs (AMD EPYC).", "HSE06 single point (56 atoms, 3×3×3 k-mesh): 16 s on 16 vCPUs (AMD EPYC).", "HSE06+SOC single point (56 atoms, 3×3×3 k-mesh): 2.7 min on 32 vCPUs (Intel Xeon).", "Together these used 98 vCPU-minutes."]}}